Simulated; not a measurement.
{"reaction": "AlMe2Cl(NMe3) → AlMe2Cl + NMe3", "what": "Loss of NMe3 from chlorodimethyl(trimethylamine)aluminium as a neutral molecule, in the gas", "ligands": {"Me": "methyl", "NMe3": "trimethylamine"}, "about": "Each species is calculated as one uncharged molecule in vacuum, in its lowest form found, whatever its form in a real solid, liquid or vapour. Molecules are chosen to fill series, and some have never been made.", "series": ["Loss of L from AlMe2ClL as a neutral molecule, in the gas"], "method": {"program": "The DFT code, in Gaussian basis sets, with all electrons and scalar relativity (X2C).", "structures": "Shapes, conformers and spins were searched with the learned potential OrbMol-v2. The lowest few of each spin were then relaxed in PBE0-D3(BJ), which also gave the harmonic vibrations. That used x2c-TZVPPall on C and H, and the energies' basis on other atoms.", "energies": "Single points on those structures, each with a search for lower electronic states, in x2c-TZVPPall (quadruple zeta from K on) with added diffuse functions, and with no counterpoise correction. Open shells are unrestricted, and so is a singlet where that lowers it. Each species has the spin that is lowest in ωB97M-V, which is the main method. ωB97M(2) is a double hybrid.", "CCSD(T)": "On restricted Hartree–Fock orbitals, in x2c-TZVPPall, plus MP2's change on going to x2c-QZVPPall with added diffuse functions. Hf to Hg instead have cc-pwCVTZ-PP and cc-pwCVQZ-PP, with core potentials. The valence is correlated, with any shells just under it, and the rest is frozen. It isn't extrapolated to a complete basis.", "thermal_terms": "An ideal gas at 1 bar, of rigid rotors with PBE0-D3(BJ)'s unscaled harmonic vibrations. The entropy of modes under about 100 cm⁻¹ is damped by Grimme's formula. Only one conformer counts, so entropies and free energies of floppy molecules are rough. All the methods share these terms, and the spin–orbit shift.", "charges_and_bond_orders": "Intrinsic charges and spin populations come from the DFT code's own form of intrinsic atomic orbitals, and bond orders are Wiberg–Mayer indices in similar orbitals.", "spin_orbit_coupling": "Only degenerate radicals' first-order lowering is counted, from their PBE0 orbitals, or for a free atom from the DFT code's built-in PBE atom."}, "check_against_measurements": "On 25 measured binding enthalpies of neutral ligands (mostly CO on transition metals, and amines and ethers on group 13), ωB97M-V is off by a mean of 13 kJ/mol (12%), and misses the marks that were set beforehand. Its changes between like molecules are 52% off, and 23 of the 27 clear ones have the right sign. The other methods' mean errors are PBE0-D3(BJ) 14% (a miss), r²SCAN-D4 17% (a miss), ωB97M(2) 27% (a miss), CCSD(T) 9.9% on 18. CCSD(T)'s leaves out 2 cases with a free Cu atom or opposed spins, withheld by a rule made after this check showed that such values can be far off.", "check_of_the_search": "Of 139 random reactions that were searched again, with 2.5 times the effort and other random starts, 0 of 263 species and 2 of 32 saddles came out over 4 kJ/mol lower. The largest fall in a barrier was 41 kJ/mol (13%). The reaction enthalpies moved by a mean of 0.1 kJ/mol (0.04%). That leaves out 1 whose repeat hadn't ended.", "products_less_reactants": {"enthalpy_at_298_K_kJ_per_mol": {"ωB97M-V": 134.7, "PBE0-D3(BJ)": 131.4, "r²SCAN-D4": 132.3, "ωB97M(2)": 135.4, "CCSD(T)": 138.2}, "agreement": "The 5 values agree on its sign. They span 7 kJ/mol, or 5% of ωB97M-V's.", "its_parts_kJ_per_mol": {"ωB97M-V electronic energy": 144.2, "spin–orbit shift": 0.0, "PBE0-D3(BJ) zero-point energy": -11.0, "heating to 298 K": 1.5}, "PBE0-D3(BJ)_entropy_at_298_K_J_per_mol_K": 178, "ωB97M-V_Gibbs_energy_at_1_bar_kJ_per_mol": {"298 K": 82, "500 K": 46, "700 K": 12}, "D3(BJ)_dispersion's_part_of_PBE0's_value_kJ_per_mol": 23.5}, "the_broken_bond_in_PBE0-D3(BJ)": {"ligand": "NMe3", "distances_Å": {"Al–N": 2.062}, "bond_order": 0.39, "relaxed_force_constant_N_per_m": 112, "ligand's_intrinsic_charge_e": 0.27, "ligand's_Bader_charge_e": 0.02, "electronic_energy_to_part_the_unrelaxed_fragments_kJ_per_mol": 177, "their_relaxation_afterwards_kJ_per_mol": {"the rest": -31, "the ligand": -5}}, "ceilings_on_the_rate": {"method": "A rough ceiling, as no path was searched: the equilibrium constant, times the rate at which the two products would rejoin if every collision of hard spheres 5 Å across did so, and at most kT/h. A barrier to rejoining, a change of spin or the need to line up makes the real rate lower, perhaps by powers of ten. It's the forward rate alone, in the high-pressure limit, so a small molecule at a reactor's pressure can be far slower, and a surface far faster. The rates aren't checked against measurements, and an error of 10 kJ/mol changes one 8-fold at 300 °C. The methods share their entropies, whose error can be tenfold too, and isn't in the spread.", "200 °C": {"log10_of_the_rate_per_s": {"ωB97M-V": 4.2, "PBE0-D3(BJ)": 4.5, "r²SCAN-D4": 4.4, "ωB97M(2)": 4.1, "CCSD(T)": 3.8}, "spread_across_methods_in_powers_of_ten": 0.7, "in_ωB97M-V": {"set_by": "the products' parting", "ΔH_kJ_per_mol": 132, "log10_of_the_prefactor_of_exp(−ΔH/RT)_per_s": 18.8}}, "300 °C": {"log10_of_the_rate_per_s": {"ωB97M-V": 6.7, "PBE0-D3(BJ)": 7.0, "r²SCAN-D4": 6.9, "ωB97M(2)": 6.6, "CCSD(T)": 6.4}, "spread_across_methods_in_powers_of_ten": 0.6, "in_ωB97M-V": {"set_by": "the products' parting", "ΔH_kJ_per_mol": 131, "log10_of_the_prefactor_of_exp(−ΔH/RT)_per_s": 18.6}}, "400 °C": {"log10_of_the_rate_per_s": {"ωB97M-V": 8.4, "PBE0-D3(BJ)": 8.7, "r²SCAN-D4": 8.6, "ωB97M(2)": 8.4, "CCSD(T)": 8.1}, "spread_across_methods_in_powers_of_ten": 0.5, "in_ωB97M-V": {"set_by": "the products' parting", "ΔH_kJ_per_mol": 129, "log10_of_the_prefactor_of_exp(−ΔH/RT)_per_s": 18.4}}}, "species": [{"species": "AlMe2Cl(NMe3)", "name": "chlorodimethyl(trimethylamine)aluminium", "formula": "C5H15AlClN", "spin": "singlet", "starts_relaxed": {"by the learned potential": 40, "by DFT, until clearly higher": 1}, "in_PBE0-D3(BJ)": {"bonds_to_the_centre": [{"ligand": "Me", "count": 2, "distances_Å": {"Al–C": 1.965}, "bond_order": 0.79, "relaxed_force_constant_N_per_m": 219, "ligand's_intrinsic_charge_e": -0.42}, {"ligand": "Cl", "count": 1, "distances_Å": {"Al–Cl": 2.17}, "bond_order": 0.8, "relaxed_force_constant_N_per_m": 183, "ligand's_intrinsic_charge_e": -0.46}, {"ligand": "NMe3", "count": 1, "distances_Å": {"Al–N": 2.062}, "bond_order": 0.39, "relaxed_force_constant_N_per_m": 112, "ligand's_intrinsic_charge_e": 0.27}], "angles_degrees": {"C–Al–C": [120], "C–Al–Cl": [113], "C–Al–N": [105], "Cl–Al–N": [99]}, "centre's_charge_e": {"intrinsic": 1.02, "Bader": 2.37}, "dipole_moment_D": 5.74, "highest_filled_level_eV": -7.07, "orbital_gap_eV": 6.59, "zero_point_energy_kJ_per_mol": 516.9, "entropy_at_298_K_J_per_mol_K": 460, "strongest_harmonic_infrared_bands_[cm⁻¹,km/mol]": [[686, 130], [695, 89], [725, 105], [1222, 79], [3039, 101]], "atoms_Å": "Al 0.000 0.000 0.000; C -0.617 -0.920 -1.623; H -1.608 -1.369 -1.521; H 0.071 -1.743 -1.841; H -0.626 -0.284 -2.513; C 1.746 0.900 -0.001; H 1.879 1.601 -0.831; H 2.531 0.144 -0.110; H 1.966 1.435 0.927; Cl -0.367 -1.142 1.808; C -1.277 2.441 -0.845; N -1.368 1.515 0.290; C -2.725 0.955 0.364; C -1.066 2.232 1.537; H -0.269 2.851 -0.899; H -1.993 3.261 -0.728; H -1.493 1.906 -1.769; H -2.950 0.432 -0.564; H -3.456 1.755 0.517; H -2.774 0.247 1.189; H -1.789 3.040 1.692; H -0.063 2.651 1.480; H -1.110 1.533 2.371"}}, {"species": "AlMe2Cl", "name": "chlorodimethylaluminium (DMAC)", "formula": "C2H6AlCl", "spin": "singlet", "starts_relaxed": {"by the learned potential": 16, "by DFT, until clearly higher": 1}, "in_PBE0-D3(BJ)": {"bonds_to_the_centre": [{"ligand": "Me", "count": 2, "distances_Å": {"Al–C": 1.941}, "bond_order": 0.83, "relaxed_force_constant_N_per_m": 238, "ligand's_intrinsic_charge_e": -0.37}, {"ligand": "Cl", "count": 1, "distances_Å": {"Al–Cl": 2.114}, "bond_order": 0.94, "relaxed_force_constant_N_per_m": 235, "ligand's_intrinsic_charge_e": -0.39}], "angles_degrees": {"C–Al–C": [128], "C–Al–Cl": [116]}, "centre's_charge_e": {"intrinsic": 1.14, "Bader": 2.31}, "dipole_moment_D": 2.12, "highest_filled_level_eV": -7.92, "orbital_gap_eV": 7.22, "zero_point_energy_kJ_per_mol": 189.9, "entropy_at_298_K_J_per_mol_K": 350, "strongest_harmonic_infrared_bands_[cm⁻¹,km/mol]": [[454, 36], [693, 64], [722, 99], [748, 165], [1220, 48]], "atoms_Å": "Al 0.000 0.000 0.000; C -1.931 0.052 -0.186; H -2.400 -0.671 0.487; H -2.225 -0.234 -1.200; H -2.353 1.036 0.026; C 1.180 1.457 0.505; H 0.649 2.398 0.658; H 1.944 1.617 -0.261; H 1.714 1.215 1.428; Cl 0.928 -1.859 -0.391"}}, {"species": "NMe3", "name": "trimethylamine", "formula": "C3H9N", "smiles": "CN(C)C", "spin": "singlet"}], "run_times": ["search over shapes, conformers and spins, with the learned potential OrbMol-v2, 3 runs (10 to 23 atoms): 18 to 158 s each on 4 vCPUs (AMD EPYC).", "PBE0-D3(BJ) relaxations and vibrations, in the DFT code (23 atoms): 146 s on 8 vCPUs (AMD EPYC).", "single points in four functionals, with PBE0's charges and bond orders, in the DFT code (23 atoms): 135 s on 8 vCPUs (AMD EPYC).", "PBE0-D3(BJ) relaxations and vibrations, in the DFT code, 2 runs (10 to 13 atoms): 19 to 24 s each on 4 vCPUs (AMD EPYC).", "single points in four functionals, with PBE0's charges and bond orders, in the DFT code, 2 runs (10 to 13 atoms): 35 to 40 s each on 4 vCPUs (AMD EPYC).", "CCSD(T) in a triple-zeta basis, and MP2 in a quadruple-zeta one, in the DFT code (23 atoms): 303 s on 32 vCPUs (AMD EPYC).", "CCSD(T) in a triple-zeta basis, and MP2 in a quadruple-zeta one, in the DFT code, 2 runs (10 to 13 atoms): 15 to 22 s each on 8 vCPUs (AMD EPYC).", "PBE0-D3(BJ) single points of the two unrelaxed fragments, in the DFT code (10 atoms): 9 s on 8 vCPUs (AMD EPYC)."]}